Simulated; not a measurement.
{"formula": "Mg2Pt5Ge", "space_group": "Pbam", "property": "band gap", "method": {"name": "HSE06, without phonons or spin–orbit coupling, but for the values that name the coupling", "program": "dft", "known_error": "In our tests HSE06 closed several narrow gaps, of up to 0.3 eV, and an optical one of 0.75 eV. A zero can also be false where the real crystal has a lower symmetry."}, "structure": {"cell": {"a": 5.531, "b": 10.789, "c": 4.028}, "sites": [["Mg", "4g", 0.1864, 0.1404, 0], ["Pt", "2b", 0, 0, 0.5], ["Pt", "4g", 0.1995, 0.3923, 0], ["Pt", "4h", 0.0553, 0.7416, 0.5], ["Ge", "2d", 0, 0.5, 0.5]], "relaxed_in": "r²SCAN", "starting_structure": "a calculated one from the Alexandria database"}, "values": {"band_gap_eV": 0.0, "band_gap_with_spin_orbit_eV": 0.0}, "ground_state": {"method": "r²SCAN", "program": "dft", "energy_above_hull_meV_per_atom": 0, "band_gap_eV": 0.0, "band_gap_with_spin_orbit_eV": 0.0, "magnetic_order": "none"}, "notes_on_the_results": {"notes": ["When HSE06 is made self-consistent with spin–orbit coupling, there is still no gap."]}, "run_times": {"this_property": ["HSE06 single point with band energies (16 atoms, 64 k-points, bands at 7 k-points): 44 s on 16 vCPUs (Intel Xeon).", "r²SCAN+SOC single point with band energies (16 atoms, 120 k-points, with a search for the band edges over many further k-points): 32 s on 16 vCPUs (AMD EPYC).", "HSE06+SOC single point with band energies (16 atoms, 64 k-points, bands at 3 k-points): 6.1 min on 16 vCPUs (AMD EPYC).", "Together these used 2.0 vCPU-hours."]}}